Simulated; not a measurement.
{"formula": "SrCa2S3", "space_group": "P-3m1", "property": "spin–orbit splittings at the band edges", "method": {"name": "r²SCAN with spin–orbit coupling", "program": "dft", "known_error": "In our tests on 11 semiconductors with no atom heavier than tellurium, r²SCAN's split-off energies were typically 5% under the measured ones (in Carrier and Wei, arXiv:cond-mat/0403409), while its gaps are usually too narrow, and its spin splittings have had only one test against measurement (Sakano et al., arXiv:1205.3005)."}, "notes": ["The bands, and so the gap, were made self-consistent with spin–orbit coupling, with no atom moved.", "The crystal has an inversion, which with time reversal keeps every level twofold, so no band's spins are split.", "The remaining notes are on the crystal's structure and ground state.", "The gap in r²SCAN is typically 20 to 30% too narrow, by our tests."], "structure": {"cell": {"a": 4.109, "c": 10.075}, "sites": [["Sr", "1a", 0, 0, 0], ["Ca", "2d", "1/3", "2/3", 0.339], ["S", "1b", 0, 0, 0.5], ["S", "2d", "1/3", "2/3", 0.8215]], "relaxed_in": "r²SCAN", "starting_structure": "a calculated one from the Open Quantum Materials Database"}, "values": {"r²SCAN_gap_without_the_coupling_eV": 2.81, "r²SCAN_gap_with_the_coupling_eV": 2.78, "valence_top_at": "Γ", "conduction_bottom_at": "M", "valence_split_off_energy_eV": 0.095, "valence_spin_splitting_meV": 0, "valence_spin_splitting_coefficient_α_eV_Å": 0, "conduction_spin_splitting_meV": 0, "conduction_spin_splitting_coefficient_α_eV_Å": 0}, "ground_state": {"method": "r²SCAN", "program": "dft", "energy_above_hull_meV_per_atom": 12, "magnetic_order": "none"}, "notes_on_the_results": {"notes": ["Without the coupling, the valence edge at Γ has three levels within 22 meV. With it, the second pair of levels there lies 16 meV lower than the first, and the third 104 meV lower. That fits one threefold level which the crystal field has split, with a split-off energy of 95 meV, though the levels' orbitals weren't examined.", "Without the coupling, the conduction edge isn't a threefold level that lies clear of the other bands, so it gets no split-off energy."]}, "run_times": {"this_property": ["r²SCAN+SOC single point with band energies (6 atoms, 72 k-points, with a search for the band edges over many further k-points): 8 s on 16 vCPUs (AMD EPYC)."]}}